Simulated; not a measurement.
{"formula": "In2PaBr6", "space_group": "P2_1/c", "property": "magnetic ordering temperature, exchange couplings and magnons", "method": {"name": "r²SCAN+rVV10 fit to collinear orders' energies, with a classical Monte Carlo", "program": "The DFT code and UppASD 6.0.2", "known_error": "Our tests had too few crystals with such spins to give its error."}, "notes": ["These values belong to the calculated collinear order, which may well not be the real one, and another order would have others.", "The couplings are from the energies of collinear orders, with the relaxed crystal held. 13 runs were made, in cells of up to 36 atoms. The k-meshes have 9 to 18 points.", "The Curie–Weiss temperature is much rougher than an ordering temperature, and can have the wrong sign where couplings compete.", "With the same couplings, quantum spins S would have mean-field and Curie–Weiss temperatures (S + 1)/S times as large as these classical ones.", "The remaining notes are on the crystal's structure and ground state.", "Few compounds of Pa have been made, so a missing competing phase is likelier than usual.", "A partly filled 5f shell has several states in r²SCAN, and a calculation can end in one that is up to 0.1 eV per atom above the lowest, with another gap and another ranking of the magnetic orders.", "r²SCAN puts the filled 5f levels of protactinium too high and the empty ones too low, so the real gap may be much wider than r²SCAN's, as it was by 1.5 to 2 eV in our tests of three dioxides.", "With spin–orbit coupling a gap in r²SCAN+rVV10 is usually too narrow, so it needn't be nearer the real one than the gap without.", "r²SCAN+rVV10 can choose the wrong magnetic order, or give one to a crystal that really has none."], "caution": "Some of these results are doubtful; see the notes after them.", "structure": {"cell": {"a": 7.424, "b": 7.975, "c": 12.743, "beta": 124.25}, "sites": [["In", "4e", 0.2805, 0.0875, 0.7583], ["Pa", "2a", 0, 0, 0], ["Br", "4e", 0.1604, 0.0154, 0.258], ["Br", "4e", 0.2327, 0.7024, 0.0465], ["Br", "4e", 0.3565, 0.1876, 0.0434]], "relaxed_in": "r²SCAN+rVV10", "starting_structure": "a calculated one from the Alexandria database"}, "values": {"curie_temperature_K": null}, "ground_state": {"method": "r²SCAN+rVV10", "program": "dft", "energy_above_hull_meV_per_atom": 0, "magnetic_order": "ferromagnetic", "kind_of_order_is_decided_in_this_method": false}, "notes_on_the_results": {"notes": ["Because of the f moments of Pa, none of the figures below is given as a value.", "They are fitted to E = −Σ J e·e over pairs of unit vectors, so a positive J favours parallel spins. There are 4 couplings, out to 8.0 Å, which take in those of longer bonds. Of the couplings, 1 is too small to tell from none, and taken as none. The fit misses the energies by 0.00 meV per spin, where those energies span 0.11 meV per spin. The spins are Pa 1.0 μB, by the orders' net moments. Spin–orbit coupling is left out, and the functional describes the f moments of Pa badly, so what follows may be far from the truth. One of the orders lies 0.07 meV per spin below the calculated order.", "The chief couplings in meV, each with the first atom's number of such neighbours: Pa–Pa +0.03 (2 at 7.42 Å), −0.01 (4 at 7.52 Å), −0.01 (4 at 7.64 Å).", "All of one atom's couplings add up to: Pa 0.00 meV.", "Cooled in UppASD, the model ends in another collinear order, 0.07 meV per spin below this order. In that state the Pa–Pa pairs at 7.52 Å that are parallel in this order have a mean cosine of −1.00, and the Pa–Pa pairs at 7.64 Å that are parallel in this order have a mean cosine of −1.00.", "In a classical Monte Carlo (UppASD) the cooled state orders at 0.37 K, against 0.51 K in mean field. That state isn't the collinear order that was calculated. The Curie–Weiss temperature is −0.01 K for these classical spins.", "The remaining notes are on the crystal's structure and ground state.", "The crystal's relaxation moved far from the starting structure.", "The ground state's moments on protactinium are the spins alone, without the orbital moments that spin–orbit coupling brings. The real moments on protactinium, and their order, may be quite different, or they may vanish.", "The magnetic order is undecided, since the lowest states are too close to rank with confidence. The spins lie 7.4 Å or more apart and hardly couple, so they would be paramagnetic at all but the lowest temperatures.", "The gap depends on the order: in r²SCAN+rVV10 and on the same k-points, another state, with opposed spins and no net moment, has a gap that is 0.06 eV wider."]}, "run_times": {"this_property": ["r²SCAN+rVV10 single point, 13 runs (spin-polarised): from 15 s (18 atoms, 18 k-points) to 29 s (36 atoms, 12 k-points) on 16 vCPUs, summing to 4.2 min.", "UppASD, classical Heisenberg Monte Carlo temperature scan with the model's ground state (2 spins and 10 couplings per cell, supercells of some thousands of spins): 31 s on 16 vCPUs (AMD EPYC).", "Together these used 75 vCPU-minutes."]}}